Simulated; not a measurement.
{"formula": "TaCo2Rh", "space_group": "P4/mmm", "property": "relaxed structure and formation energy", "method": {"name": "r²SCAN", "program": "dft", "known_error": "On magnetic metals in our tests, it missed measured formation enthalpies by 0.08 eV per atom and volumes by 2% on average. Its competing phases and elements may have used any of our builds. Put on one zero, their energies agreed within 0.13 meV per atom in nine of ten, but about one magnetic run in fifty ended in another state."}, "notes": ["A learned potential took the relaxation's first steps, and DFT finished it. No distortion of lower symmetry was looked for, except any that an order of spins or orbitals brings, so the crystal may be unstable against one.", "The values with spin–orbit coupling rest on a further run, with no atom moved and the spins started along c. All the others leave it out.", "The hull is built from a list of measured and predicted phases of these elements, in the same method. Most of those were relaxed by a learned potential and then loosely by DFT, which in a few left the potential's cell as it was.", "In our tests the cohesive energies of 22 transition metals missed by 0.4 eV per atom on average, and a compound carries its elements' errors in proportion.", "The states at the Fermi level are averaged over about 0.1 eV.", "The formation energy is relative to bcc Ta, ferromagnetic fcc Co (lower in r²SCAN than its usual form) and fcc Rh.", "Our list of phases has no other structure of this formula, so none was compared.", "r²SCAN puts the magnetic metals Cr, Fe and Co too low in energy beside many of their compounds, so one that has been made can seem unstable, most of all where that element is among its competing phases. In our tests, the formation energies of CoSb, Co₂P, Zr₂Co, HfCo₂, FeGe, FeSi and Cr₃Si lay about 0.1 to 0.2 eV per atom above measured ones, but those of Pt's alloys with Cr or Fe (CrPt₃, FePt, FePt₃ and Fe₃Pt) lay about as far below.", "r²SCAN can give a metal moments that are too large, or that the real one lacks, and can choose the wrong order."], "values": {"formation_energy_eV_per_atom": -0.262, "energy_above_hull_meV_per_atom": 27, "cohesive_energy_eV_per_atom": 5.97, "band_gap_eV": 0.0, "states_at_fermi_level_per_eV_per_atom": 0.68, "unenhanced_sommerfeld_coefficient_mJ_per_K2_per_mol_of_atoms": 1.6, "density_g_per_cm3": 12.87, "volume_Å3_per_atom": 12.95, "magnetic_order": "ferromagnetic", "kind_of_order_is_decided_in_this_method": true, "net_moment_μB_per_formula_unit": 1.81, "formation_energy_with_spin_orbit_eV_per_atom": -0.266, "band_gap_with_spin_orbit_eV": 0.0, "states_at_fermi_level_with_spin_orbit_per_eV_per_atom": 0.68, "dimensions_of_bonding": 3, "is_polar": false, "nearest_neighbours_Å": {"Co–Co": 2.62, "Ta–Rh": 2.62}, "neighbours": {"Ta": "4 Rh at 2.62 Å and 8 Co at 2.65 Å [cuboctahedron]", "Co": "4 Co at 2.62 Å, 4 Ta at 2.65 Å and 4 Rh at 2.65 Å [cuboctahedron]", "Rh": "4 Ta at 2.62 Å and 8 Co at 2.65 Å [cuboctahedron]"}, "shortest_distances_of_other_pairs_Å": {"Ta–Ta": 3.7, "Rh–Rh": 3.7}, "lowest_mixture_of_other_formulas": [{"formula": "TaRh2", "space_group": "I4_1/amd", "share_of_atoms": 0.375, "formation_energy_eV_per_atom": -0.633, "structure_is_from": "our own calculations"}, {"formula": "Co", "share_of_atoms": 0.375}, {"formula": "TaCo", "space_group": "Pm-3m", "share_of_atoms": 0.25, "formation_energy_eV_per_atom": -0.207, "structure_is_from": "the Materials Project"}], "energy_above_that_mixture_meV_per_atom": 27}, "structure": {"cell": {"a": 3.701, "c": 3.782}, "sites": [["Ta", "1a", 0, 0, 0], ["Co", "2e", 0, 0.5, 0.5], ["Rh", "1c", 0.5, 0.5, 0]], "relaxed_in": "r²SCAN", "before_relaxation": {"source": "a calculated one from the Alexandria database", "space_group": "P4/mmm", "cell": {"a": 3.754, "c": 3.695}, "sites": [["Ta", "1a", 0, 0, 0], ["Co", "2e", 0, 0.5, 0.5], ["Rh", "1c", 0.5, 0.5, 0]]}}, "run_times": {"relaxation_and_ground_state": ["The learned potential PET-OMat, first guess at the structure, which DFT may not use (4 atoms): 8 s on 4 vCPUs (Intel Xeon).", "r²SCAN single point, 13 runs: from 7 s (4 atoms, 864 k-points, light settings) to 64 s (16 atoms, 216 k-points, spin-polarised, light settings) on 4 vCPUs, summing to 5.3 min.", "r²SCAN single point, 2 runs (16 atoms, spin-polarised): 16 s (256 k-points, light settings) and 37 s (972 k-points) on 16 vCPUs (AMD EPYC).", "r²SCAN relaxation (4 atoms, 686 k-points, spin-polarised, 7 steps): 19 s on 4 vCPUs (AMD EPYC).", "r²SCAN relaxation, 4 runs (spin-polarised): from 13 s (4 atoms, 686 k-points, 6 steps) to 95 s (16 atoms, 972 k-points, 6 steps) on 16 vCPUs (AMD EPYC), summing to 2.7 min.", "r²SCAN single point with band energies (4 atoms, 3,888 k-points, bands at 356 k-points, spin-polarised): 11 s on 16 vCPUs (AMD EPYC).", "r²SCAN single point with density of states (4 atoms, 2,662 k-points, spin-polarised): 35 s on 4 vCPUs (Intel Xeon).", "r²SCAN+SOC single point with density of states (4 atoms, 2,662 k-points): 19 s on 16 vCPUs (AMD EPYC).", "Together these used 90 vCPU-minutes."]}}